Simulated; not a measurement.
{"what": "Modifying a surface, as before an etch: added O, on Ge(110), with one H on each top Ge atom", "coverage": "24 O atoms in the cell, which is 17.7 per nm², or 4 for each (1×1) cell of the unreconstructed face", "series": "The coverage changes, through 1, 2, 6, 12, 24 and 36 in the cell.", "method": "Plane-wave PAW DFT in our DFT code, with a smooth cutoff centred on 570 eV, a Γ-centred 3×3 mesh, a dipole correction, and Gaussian smearing of 0.02 eV, extrapolated to zero. Slabs and gases were relaxed in r²SCAN+rVV10. RPBE, rev-vdW-DF2 and HSE06 are single points on the r²SCAN+rVV10 structures and lattice, and of those only rev-vdW-DF2 has dispersion. The cell keeps the untreated lattice, so a modified layer can be strained. Energies have no zero-point, thermal or spin–orbit terms, and none is a barrier. Each slab's energy had a search for lower electronic states, spin-polarised ones included (a lighter one in HSE06). Each gas is the lowest of a few shapes, in each functional's own lowest spin, which needn't be the measured ground state.", "starting_surface": "Ge₆₀H₂₄, over 135.8 Å². The slab was cut from the bulk crystal, with 5 atomic layers and an H-capped back. The lowest layer and its H are held.", "search": "Basin hopping with short anneals, on the learned potentials PET-MAD-XS and PET-MAD-S (1.6), which have no spin, tried 16,807 structures, with the added atoms on the surface, in its bonds and beneath it. From the lowest, 200 more were tried on another learned potential. The lowest structures at a neighbouring coverage (after a further search) were also tried here, first on a learned potential. The surface's own atoms could move, but none was added or lost. A structure didn't count if a molecule had come off, if two like added atoms had bonded, if one lay among the held atoms, or if it stood over 6 Å above the starting top. DFT calculated 19 of them and relaxed 10, with PET-MAD-S choosing the optimiser's steps. The lowest in this cell needn't be the real surface's form, nor one that it can reach.", "known_errors": "This kind's check against measurements passed for structures, and missed for energies and levels. In r²SCAN+rVV10, 25 bond lengths of adatoms on metals, Si and Ge were off by a mean 1.3% (0.03 Å), and the commonest site was right in all 30 layers, though for I on Ni(100) the lowest structure was a rebuilt one, and not the measured overlayer. It overbound H, O, Cl and I on metals by a mean 12% of the bond to the free atom (0.41 eV in 14 cases, against a mark of 8%), and by 28% in the four with a halogen. On those 14, rev-vdW-DF2 erred by 12% and RPBE by 5%. They take the lowest calculated coverage, which can be below the measured one. In r²SCAN+rVV10, eight changes of a work function, ionisation energy or electron affinity were off by a mean 38% (0.51 eV, against a mark of 25%), and 11 of 12 measured signs were right. The largest error was 87% (2.6 eV), for O on diamond, where the search found a rebuilt layer that the real surface needn't have. No binding energy was checked on a semiconductor. Against nine measured enthalpies of reactions among main-group gases, the bare electronic energies were off by a mean 2% (0.16 eV) in r²SCAN+rVV10, 8% in RPBE, 5% in rev-vdW-DF2 and 2% in HSE06. Against four of tungsten's fluorides, which also lack spin–orbit coupling, r²SCAN+rVV10 overbound by a mean 7% (0.9 eV). Removal energies haven't been checked against measurements, and aren't etch rates. They can jump by several eV between coverages, with how well the hole heals. Of about 1,600 whose remaining atoms another calculation also reached, a fifth were over 10% lower with the rest in its lowest known form. RPBE's removal energies can be far below the others'. In one test each on Si, TiN and HfO₂, relaxing the slabs in RPBE at its own volume raised them by 1, 5 and 19% (up to 0.65 eV), which closed under a fifth of that difference. A second search, twice as hard and from another seed, ended over 0.05 eV a cell above or below the first in 3 of 78 plain overlayers, and in 33 of 76 rebuilt layers. Those 33 differed by a median 3% of the mean reaction energy (0.04 eV), and four by over 10%. On the same structures and one k-point, VASP differed from our DFT code by a mean 0.7% in both 173 reaction energies (0.01 eV) and 100 removal energies (0.03 eV). Lower structures can still have been missed. A rebuilt layer's shift of levels depends on the structure that its search ended in, which all the methods share. In 76 such layers a second search moved it by a mean 22% (0.24 eV) in r²SCAN+rVV10, and by up to 2 eV, with a change of sign. It moved 78 plain overlayers' shifts by a mean 4%, and seven of those by 0.05 to 0.5 eV.", "lowest_structure_in_r²SCAN+rVV10": "Back bonds broken in the cell: 12. Added atoms that lie beneath a neighbour: 0.", "reaction_energies_eV (negative is downhill)": [{"reaction": "1/2 O₂(g) → O(surface)", "mean_from_the_starting_surface": {"r²SCAN+rVV10": -2.75, "RPBE": -2.21, "rev-vdW-DF2": -2.62, "HSE06": -2.56}, "methods_on_its_sign": "they agree", "mean_from_12_to_24_in_the_cell": {"r²SCAN+rVV10": -2.76, "RPBE": -2.01, "rev-vdW-DF2": -2.53, "HSE06": -2.49}}, {"reaction": "O(g) → O(surface)", "mean_from_the_starting_surface": {"r²SCAN+rVV10": -5.58, "RPBE": -5.1, "rev-vdW-DF2": -5.7, "HSE06": -5.27}, "methods_on_its_sign": "they agree"}, {"reaction": "H₂O(g) → O(surface) + H₂(g)", "mean_from_the_starting_surface": {"r²SCAN+rVV10": -0.27, "RPBE": 0.15, "rev-vdW-DF2": -0.2, "HSE06": 0.06}, "methods_on_its_sign": "they disagree, though the two with dispersion agree"}], "taking_off_an_atom": {"about": "The energy to take one atom of the surface into the gas, alone or with ligands from within 5 Å. PET-MAD-S ranked up to 12 unlike atoms that have enough within that reach, mostly with only their own and the nearest others, and DFT relaxed what the easiest of those left behind. That had no further search, so each value is an upper bound on its reaction's energy in this cell. A lone atom was taken from a modified site. Bonds and moves are net changes, since a like atom can drop into the hole. Only these products were tried.", "from_this_surface": [{"leaves_as": "Ge(g)", "its_unpaired_electrons_in_r²SCAN+rVV10": 2, "energy_eV": {"r²SCAN+rVV10": 8.19, "RPBE": 6.75, "rev-vdW-DF2": 7.49, "HSE06": 8.31}, "methods_on_the_sign": "they agree", "bonds_cut": {"Ge–O": 4, "Ge–Ge": 1}, "atoms_tried": 1, "largest_move_of_the_rest_Å": 1.98, "doubts": ["Some of these results are doubtful; see the notes after them."], "notes_on_the_results": {"doubts": ["It has little or no gap in r²SCAN+rVV10, and the mesh was chosen for a slab with one."]}}, {"leaves_as": "GeO(g)", "its_unpaired_electrons_in_r²SCAN+rVV10": 0, "energy_eV": {"r²SCAN+rVV10": 3.88, "RPBE": 2.04, "rev-vdW-DF2": 3.06, "HSE06": 3.41}, "methods_on_the_sign": "they agree", "bonds_cut": {"Ge–Ge": 1, "Ge–O": 3, "O–H": 1}, "net_bonds_gained_by_the_rest": {"O–H": 1}, "its_ligands": "It had 1 of its 1 ligand already.", "atoms_tried": 2, "largest_move_of_the_rest_Å": 4.41}], "from_the_starting_surface": [{"leaves_as": "GeH(g)", "its_unpaired_electrons_in_r²SCAN+rVV10": 1, "energy_eV": {"r²SCAN+rVV10": 5.27, "RPBE": 4.0, "rev-vdW-DF2": 4.51, "HSE06": 5.09}, "methods_on_the_sign": "they agree", "bonds_cut": {"Ge–Ge": 3}, "net_bonds_gained_by_the_rest": {"Ge–Ge": 2}, "its_ligands": "It had 1 of its 1 ligand already.", "atoms_tried": 2, "largest_move_of_the_rest_Å": 1.29, "doubts": ["Some of these results are doubtful; see the notes after them."], "notes_on_the_results": {"doubts": ["It has little or no gap in r²SCAN+rVV10, and the mesh was chosen for a slab with one."]}}]}, "the_modified_layer": {"about": "All in r²SCAN+rVV10, as means over each group. For the surface's own atoms, two numbers are the values before and after the modification. Bonds are judged by distance. A back bond joins two of the starting surface's atoms, other than H and terminal groups, and counts as broken once it's 25% longer or another atom has gone into it. ICOHP (more negative for a stronger covalent bond, and not a bond energy) and the bond order ICOBI come from our DFT code's own, still provisional projection, and compare only between bonds of the same elements. Bader's charges are left out where their basins are in doubt. Löwdin's depend on the projection, and show only trends.", "added_atoms": [{"atoms": "12 O, bonded to 3 Ge", "height_over_those_Å": 0.05, "Bader_charge_e": -1.3, "Löwdin_charge_e": -0.75, "O–Ge": {"length_Å": 1.956, "range_Å": [1.81, 2.17], "ICOHP_eV": -5.0, "ICOBI": 0.51}}, {"atoms": "12 O, bonded to 1 Ge and 1 H", "height_over_those_Å": 0.71, "Bader_charge_e": -1.24, "Löwdin_charge_e": -0.69, "O–Ge": {"length_Å": 1.756, "ICOHP_eV": -7.84, "ICOBI": 0.82}, "O–H": {"length_Å": 0.993, "ICOHP_eV": -9.07, "ICOBI": 0.69}}], "lowest_and_highest_added_atom_over_the_starting_top_Å": [-1.09, 0.37], "mean_distance_to_the_nearest_like_added_atom_Å": {"O": 2.55}, "the_surface's_atoms": [{"atoms": "12 Ge, bonded to 4 O of the added atoms", "rise_Å": 0.12, "Bader_charge_e": [0.31, 1.86], "change_of_Löwdin_charge_e": 1.17, "back_bonds_an_atom": {"before": 3.0, "kept": 1.0, "broken": 2.0}, "kept_back_bonds": {"to": "Ge", "length_Å": [2.435, 2.418], "ICOHP_eV": [-5.32, -5.49], "ICOBI": [0.921, 0.802]}}], "broken_back_bonds_in_the_cell": 12}, "levels_eV": {"about": "The edges are the highest filled and lowest empty levels on the mesh, from the vacuum over the top face. The whole slab's are often states of its untreated back, so the upper half's take only levels with a third or more of their weight above about the starting slab's middle, and can jump by 1 eV or more as a level crosses that share. They are a thin slab's, which may be surface states, and aren't the bulk's ionisation energy or electron affinity.", "edges": {"r²SCAN+rVV10": {"before": {"whole_slab": [-4.43, -3.41], "upper_half": [-4.43, -3.41]}, "after": {"whole_slab": [-6.54, -5.11], "upper_half": [-7.1, -5.11]}}, "HSE06": {"before": {"whole_slab": [-4.59, -3.19], "upper_half": [-4.59, -3.19]}, "after": {"whole_slab": [-6.85, -5.04], "upper_half": [-7.43, -5.04]}}}, "rise_of_the_vacuum_level_over_the_held_atoms'_potential": {"r²SCAN+rVV10": 1.98, "RPBE": 1.84, "rev-vdW-DF2": 1.95, "HSE06": 2.13}}, "other_structures": {"others_that_r²SCAN+rVV10_relaxed_to_within_0.01_to_0.2_eV_a_cell": 2}, "structure": {"about": "Relaxed in r²SCAN+rVV10, in Cartesian Å, and without its 48 deepest atoms.", "cell": [[12.0, 0.0, 0.0], [0.0, 11.313, 0.0], [0.0, 0.0, 30.0]], "added": ["O 10.06 0.15 12.81", "O 2.06 0.15 12.81", "O 0.06 4.09 12.81", "O 8.06 4.09 12.81", "O 10.06 5.81 12.81", "O 6.06 0.15 12.81", "O 4.06 4.09 12.81", "O 0.06 9.75 12.81", "O 8.06 9.75 12.81", "O 6.06 5.80 12.81", "O 2.06 5.80 12.81", "O 4.06 9.75 12.81", "O 9.97 8.51 11.36", "O 11.97 7.05 11.36", "O 7.97 7.05 11.36", "O 1.97 8.51 11.36", "O 5.97 8.51 11.36", "O 3.97 7.05 11.36", "O 9.97 2.85 11.36", "O 11.97 1.39 11.36", "O 1.97 2.85 11.36", "O 7.97 1.39 11.36", "O 3.97 1.39 11.36", "O 5.97 2.85 11.36"], "others": ["H 11.24 4.64 12.90", "H 1.24 10.91 12.90", "H 7.24 4.64 12.90", "H 9.24 10.91 12.90", "H 3.24 4.64 12.90", "H 5.24 10.91 12.90", "H 11.24 10.30 12.90", "H 9.24 5.25 12.90", "H 1.24 5.25 12.90", "H 3.24 10.30 12.90", "H 7.24 10.30 12.90", "H 5.24 5.25 12.90", "Ge 6.12 6.71 11.31", "Ge 10.12 6.71 11.31", "Ge 8.12 8.85 11.31", "Ge 2.12 6.71 11.31", "Ge 0.12 8.85 11.31", "Ge 4.12 8.85 11.31", "Ge 10.12 1.05 11.30", "Ge 6.12 1.05 11.30", "Ge 8.12 3.19 11.30", "Ge 2.12 1.05 11.30", "Ge 0.12 3.19 11.30", "Ge 4.12 3.19 11.30", "Ge 5.97 5.63 9.15", "Ge 9.97 5.63 9.15", "Ge 7.97 9.93 9.15", "Ge 11.97 9.93 9.15", "Ge 1.97 5.63 9.15", "Ge 3.97 9.93 9.15", "Ge 9.97 11.28 9.15", "Ge 1.97 11.28 9.15", "Ge 7.97 4.27 9.15", "Ge 5.97 11.28 9.15", "Ge 3.97 4.27 9.15", "Ge 11.97 4.27 9.15"]}, "run_times": ["r²SCAN+rVV10 relaxation of the starting surface in our DFT code, with other functionals' single points (84 atoms): 1,181 s on 16 vCPUs (AMD EPYC).", "r²SCAN+rVV10 relaxations of a gas in our DFT code, with other functionals' single points, 7 runs (1 to 3 atoms): 29 to 800 s each on 8 vCPUs (AMD EPYC).", "relaxations with the treatment undone, on the learned potential PET-MAD-S (1.6): 32 s on 16 vCPUs (AMD EPYC).", "r²SCAN+rVV10 relaxations of the surfaces that products leave behind, in our DFT code, with other functionals' single points (82 atoms): 1,580 s on 16 vCPUs (AMD EPYC).", "HSE06 single points in our DFT code, from r²SCAN+rVV10's states, 2 runs (84 to 107 atoms): 108 to 198 s each on one H100.", "a look for atoms to remove, on the learned potential PET-MAD-S (1.6): 17 s on 16 vCPUs (Intel Xeon).", "basin hopping on the learned potentials PET-MAD-XS and PET-MAD-S (1.6), 3 runs (108 atoms): 2,067 to 5,380 s each on 16 vCPUs (AMD EPYC, Intel Xeon).", "random changes to structures, with no calculation: 9 s on 4 vCPUs (AMD EPYC).", "relaxations with a learned potential, and not DFT, 2 runs (108 atoms): 3 to 38 s each on one shared H100.", "r²SCAN+rVV10 relaxations of a coverage's candidates in our DFT code, with other functionals' single points (108 atoms): 4,559 s on 16 vCPUs (AMD EPYC).", "r²SCAN+rVV10 relaxations of the surfaces that products leave behind, in our DFT code, with other functionals' single points (106 atoms): 5,261 s on 32 vCPUs (AMD EPYC)."]}